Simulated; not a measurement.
{"subject": "A step of wet etching: the Si–O bond of SiF₃–OH, attacked in water by H₃PO₄ with H₃O⁺, with 3 further water molecules", "context": "The molecule can be a dissolved product of etching. The etchant is met in hot phosphoric acid. Clusters and etchants are crossed systematically, so this needn't be a workable etch, and one step's rate isn't a film's etch rate.", "cluster_smiles": "F[Si:1](F)(F)[OH:2]", "etchant_smiles": "[OH:3]P(O)(O)=O.[OH3+]", "numbered_atoms": "1 is the centre, 2 leaves it, and 3 or an atom like it attacks. Protons on N, O, S and halogens are free to move, so the names are of the starting forms.", "total_charge": 1, "method": {"search": "A learned potential (OrbMol-v2), with a correction for the solvent that we fitted to DFT, searched at random for the complexes, intermediates and saddles, with protons passing directly or by way of the other molecules. It kept only paths on which the named etchant breaks the named bond, though a water may bind the centre too, and which leave the cluster's other bonds whole. So an attack by another of the molecules, on another bond or on a capping group may be faster. Most of that search ran on a quicker network that we taught to copy the potential, which then refined the lowest. All structures are closed shells, so no path by way of radicals, or of the solid's own electrons and holes, was searched.", "structures_and_vibrations": "B3LYP-D4 in PySCF, in a C-PCM continuum of water with SMD's radii (but at least 2 Å for metals), then converged the lowest candidates, followed each saddle downhill to both its ends by relaxations in short steps, and gave the vibrations, by differences of its forces. Its basis is def2-SVP on H to F, and def2-TZVP on heavier atoms without the main groups' f functions, with diffuse functions on N, chalcogens and halogens. Every structure, vibration and energy here is from DFT or beyond. ", "energies": "Final energies are single points by PySCF, in the def2-TZVPD basis with density fitting, in SMD's continuum of water at 25 °C, with SMD18's radii for Br and I and at least 2 Å for each metal. Elements past Kr have def2's scalar-relativistic core potentials, and there is no other relativity, no spin–orbit coupling and no counterpoise correction. The second continuum is C-PCM, with 1.2 times the van der Waals radii (1.32 Å for H, and at least 2.4 Å for metals) and no surface tensions. The values in a vacuum are on the same structures. There most ions with two or more negative charges don't bind their last electrons, which only the basis holds in. CCSD(T) is a composite estimate of its basis limit in a vacuum, with ωB97M-V's solvation energy added: Hartree–Fock in quadruple zeta, MP2's correlation extrapolated from triple and quadruple zeta (both by PySCF), and Psi4's DLPNO-CCSD(T) less its local MP2 in triple zeta, with its normal cut-offs, but for a tight one on pairs and looser ones on triples. The bases are jun-cc-pV(n+d)Z for H, B to F and Al to Cl, cc-pwCVnZ for the d block, and aug-cc-pwCVnZ less its highest diffuse shell for the heavier p block, with core potentials from Cu on. The d block's outer cores and the heavier p block's d shells are correlated, and other cores are frozen. On 14 small reactions of ours, the local approximation was 0.014 eV (0.6% of their mean size) from canonical CCSD(T) on average, and at most 0.04 eV (3%), and bound every complex a little too weakly.", "charges_and_bond_orders": "Charges, Wiberg's bond orders (both in intrinsic atomic orbitals) and frontier levels are ωB97M-V's in SMD. Atoms are numbered by their lines in that point's own structure, and angles are in degrees.", "free_energies": "A free energy adds to each method's energy the zero-point and thermal terms of a rigid rotor and harmonic oscillator, with Grimme's free-rotor entropy for soft modes, at 1 mol/L. Each state is the lowest arrangement that was found for it, with no symmetry number or entropy of conformers, so values are for one bond. Changes of conformer and of hydrogen bonds, the moves of protons away from an intermediate's centre or within the reactants' and products' complexes, and a metal's uptake of water are all taken to be fast.", "barriers_and_rates": "The barrier is the largest rise in free energy along the path, from the separate reactants, their complex, or any intermediate that is reached before that rise's top. B3LYP-D4, with estimated thermal terms, judges which minima off the path are so reached. But where such a minimum seemed deep enough to raise the barrier, and its way in lay within about 30 kJ/mol of that top, ωB97M-V at 25 °C settles it for all methods. Every method's barrier is along the path that is lowest by ωB97M-V, which needn't be its own lowest. Rates are Eyring's, with no tunnelling or recrossing. The continuum is that of pure water at 25 °C at every temperature, which is a rough stand-in for a hot or concentrated bath, and its own entropy is counted in the energy. Bringing molecules together costs a gas's entropy here, so a barrier from the separate reactants probably grows too fast with temperature, by roughly 15 kJ/mol in 100 K, and these rates give no reliable activation energy."}, "known_errors": "These calculations missed their check against measurements, in every method. On 31 measured rates of molecules in water, ωB97M-V's barriers are 13 kJ/mol (17%) off on average, which is over a hundredfold in rate. It orders 49 of 53 clearly different pairs of molecules' rates rightly, but its differences are about as far off as the measured ones are large. Against 19 etch rates of Si, Ge and their compounds, each taken as one site's barrier, it's 27 kJ/mol (30%) off, and orders only 16 of 21 clear pairs rightly, so it doesn't predict selectivities. Its 22 activation energies are 30 kJ/mol (51%) too low on average. No molecule tested an oxidation, fluoride's attack on Si, or any bond of Si or Ge but Si–O, and nothing tested HfO₂, ZrO₂, a low-k film or any III–V compound but AlN. For Si–O bonds, ωB97M-V's barriers are 13 kJ/mol (19%) too high on average for four methylsiloxanes with H₃O⁺ and OH⁻, but 30 (30%) too low against six etch rates of silica. In our own tests, three new searches in place of the one, with an earlier and less thorough way of following them up, moved 102 barriers by 4 kJ/mol (6%) on average, 13 of them by over 10, and by at most 26. Converging and vibrating the structures again in a triple-zeta basis on every atom moved 21 smaller cases' barriers by 1.2 kJ/mol (1.4%) on average, and by at most 4. The forces leave out the grid's response. Adding it, on a finer grid, moved 34 structures' free energies by 0.3 kJ/mol on average (0.4% of a typical barrier), and by at most 3.", "separate_reactants": {"about": "The zero of every level is the cluster alone at 1 mol/L, and the etchant together with its waters at 1 mol/L, each in the continuum. That leaves out the coming together of H₃PO₄ and H₃O⁺ from a dilute bath, whose free energy is +10 kJ/mol by ωB97M-V at 1 mol/L, from three waters round each. The etchant's waters are arranged as in a further search, for forms with fewer hydrogen bonds, whose softer vibrations lower the free energy. ", "cluster": {"centre": "Si2", "centre's_charge": 2.16, "centre's_neighbours": [{"atoms": "Si2–O1", "group": "OH, which leaves", "length_ang": 1.594, "bond_order": 0.82, "charge": -0.9, "hydrogen_bonds_accepted": 0}, {"atoms": "Si2–F3", "group": "F", "length_ang": 1.586, "bond_order": 0.66, "charge": -0.57, "hydrogen_bonds_accepted": 0, "angle_from_the_leaving_atom": 114}, {"atoms": "Si2–F4", "group": "F", "length_ang": 1.586, "bond_order": 0.66, "charge": -0.57, "hydrogen_bonds_accepted": 0, "angle_from_the_leaving_atom": 114}, {"atoms": "Si2–F5", "group": "F", "length_ang": 1.582, "bond_order": 0.66, "charge": -0.57, "hydrogen_bonds_accepted": 0, "angle_from_the_leaving_atom": 108}], "highest_filled_eV": -13.021, "lowest_empty_eV": 0.587}, "etchant_with_its_waters": {"molecules": "H₄PO₄⁺ + 4 H₂O", "highest_filled_eV": -12.009, "imaginary_modes_counted_as_real_per_cm": ["22i"]}}, "mechanism": "associative: the centre takes a new group, and the bond breaks afterwards", "lowest_path_found": [{"point": "the reactants' complex", "molecules": "SiHOF₃ + H₃PO₄ + H₃O⁺ + 3 H₂O", "free_energy_at_25_C_kJ_per_mol": {"ωB97M-V": 35.5, "PBE0-D3(BJ)": 28.8, "r²SCAN-D4": 29.4, "LC-ωPBE-D3(BJ)": 38.1, "ωB97M-V in C-PCM": 58.1}, "energy_without_thermal_terms_by_ωB97M-V_kJ_per_mol": -50.1, "centre": "Si2", "centre's_charge": 2.14, "centre's_neighbours": [{"atoms": "Si2–O5", "group": "OH, which leaves", "length_ang": 1.589, "bond_order": 0.84, "charge": -0.92, "hydrogen_bonds_accepted": 1}, {"atoms": "Si2–F1", "group": "F", "length_ang": 1.588, "bond_order": 0.66, "charge": -0.57, "hydrogen_bonds_accepted": 0, "angle_from_the_leaving_atom": 114}, {"atoms": "Si2–F3", "group": "F", "length_ang": 1.588, "bond_order": 0.65, "charge": -0.57, "hydrogen_bonds_accepted": 0, "angle_from_the_leaving_atom": 114}, {"atoms": "Si2–F4", "group": "F", "length_ang": 1.584, "bond_order": 0.66, "charge": -0.57, "hydrogen_bonds_accepted": 0, "angle_from_the_leaving_atom": 109}]}, {"point": "saddle 1", "what": "Between the two ends of its descents, Si2–O10 forms.", "unstable_mode_per_cm": "143i", "that_mode_mostly_changes": ["Si2–O10"], "free_energy_at_25_C_kJ_per_mol": {"ωB97M-V": 42.4, "PBE0-D3(BJ)": 45.5, "r²SCAN-D4": 41.7, "LC-ωPBE-D3(BJ)": 48.8, "ωB97M-V in C-PCM": 61.0}, "energy_without_thermal_terms_by_ωB97M-V_kJ_per_mol": -45.0, "centre": "Si2", "centre's_charge": 2.06, "centre's_neighbours": [{"atoms": "Si2–O5", "group": "OH, which leaves", "length_ang": 1.617, "bond_order": 0.8, "charge": -0.9, "hydrogen_bonds_accepted": 0}, {"atoms": "Si2–F1", "group": "F", "length_ang": 1.601, "bond_order": 0.63, "charge": -0.58, "hydrogen_bonds_accepted": 0, "angle_from_the_leaving_atom": 121}, {"atoms": "Si2–F3", "group": "F", "length_ang": 1.606, "bond_order": 0.62, "charge": -0.57, "hydrogen_bonds_accepted": 0, "angle_from_the_leaving_atom": 121}, {"atoms": "Si2–F4", "group": "F", "length_ang": 1.624, "bond_order": 0.59, "charge": -0.61, "hydrogen_bonds_accepted": 0, "angle_from_the_leaving_atom": 98}, {"atoms": "Si2–O10", "group": "O(P)", "length_ang": 2.206, "bond_order": 0.24, "charge": -0.97, "hydrogen_bonds_accepted": 1, "angle_from_the_leaving_atom": 84}]}, {"point": "intermediate 1", "what": "an adduct", "molecules": "SiH₄PO₅F₃ + H₃O⁺ + 3 H₂O", "free_energy_at_25_C_kJ_per_mol": {"ωB97M-V": 19.4, "PBE0-D3(BJ)": 18.7, "r²SCAN-D4": 17.2, "LC-ωPBE-D3(BJ)": 20.0, "ωB97M-V in C-PCM": 37.6}, "energy_without_thermal_terms_by_ωB97M-V_kJ_per_mol": -70.5, "centre": "Si2", "centre's_charge": 2.04, "centre's_neighbours": [{"atoms": "Si2–O5", "group": "OH, which leaves", "length_ang": 1.667, "bond_order": 0.68, "charge": -0.85, "hydrogen_bonds_accepted": 1}, {"atoms": "Si2–F1", "group": "F", "length_ang": 1.624, "bond_order": 0.61, "charge": -0.59, "hydrogen_bonds_accepted": 0, "angle_from_the_leaving_atom": 122}, {"atoms": "Si2–F3", "group": "F", "length_ang": 1.635, "bond_order": 0.59, "charge": -0.59, "hydrogen_bonds_accepted": 1, "angle_from_the_leaving_atom": 122}, {"atoms": "Si2–F4", "group": "F", "length_ang": 1.674, "bond_order": 0.55, "charge": -0.63, "hydrogen_bonds_accepted": 0, "angle_from_the_leaving_atom": 92}, {"atoms": "Si2–O9", "group": "O(P)", "length_ang": 1.786, "bond_order": 0.49, "charge": -0.97, "hydrogen_bonds_accepted": 0, "angle_from_the_leaving_atom": 87}]}, {"point": "saddle 2", "what": "Between the two ends of its descents, H20 moves from O11 to O5.", "unstable_mode_per_cm": "500i", "that_mode_mostly_changes": ["O5–H20", "O11–H20"], "free_energy_at_25_C_kJ_per_mol": {"ωB97M-V": 48.3, "PBE0-D3(BJ)": 44.3, "r²SCAN-D4": 40.7, "LC-ωPBE-D3(BJ)": 47.3, "ωB97M-V in C-PCM": 73.8}, "energy_without_thermal_terms_by_ωB97M-V_kJ_per_mol": -42.5, "centre": "Si2", "centre's_charge": 2.05, "centre's_neighbours": [{"atoms": "Si2–O5", "group": "OH, which leaves", "length_ang": 1.782, "bond_order": 0.52, "charge": -0.79, "hydrogen_bonds_accepted": 1}, {"atoms": "Si2–F1", "group": "F", "length_ang": 1.629, "bond_order": 0.6, "charge": -0.59, "hydrogen_bonds_accepted": 0, "angle_from_the_leaving_atom": 86}, {"atoms": "Si2–F3", "group": "F", "length_ang": 1.627, "bond_order": 0.61, "charge": -0.59, "hydrogen_bonds_accepted": 0, "angle_from_the_leaving_atom": 88}, {"atoms": "Si2–F4", "group": "F", "length_ang": 1.666, "bond_order": 0.56, "charge": -0.62, "hydrogen_bonds_accepted": 0, "angle_from_the_leaving_atom": 174}, {"atoms": "Si2–O10", "group": "O(P)", "length_ang": 1.682, "bond_order": 0.6, "charge": -0.97, "hydrogen_bonds_accepted": 0, "angle_from_the_leaving_atom": 93}], "other_changing_bonds": [{"atoms": "O5–H20", "length_ang": 1.229, "bond_order": 0.4}, {"atoms": "O11–H20", "length_ang": 1.19, "bond_order": 0.43}]}, {"point": "intermediate 2", "what": "an adduct", "molecules": "SiH₅PO₅F₃⁺ + 4 H₂O", "free_energy_at_25_C_kJ_per_mol": {"ωB97M-V": 34.3, "PBE0-D3(BJ)": 30.5, "r²SCAN-D4": 26.9, "LC-ωPBE-D3(BJ)": 33.3, "ωB97M-V in C-PCM": 44.9}, "energy_without_thermal_terms_by_ωB97M-V_kJ_per_mol": -47.1, "centre": "Si2", "centre's_charge": 2.06, "centre's_neighbours": [{"atoms": "Si2–O5", "group": "OH₂, which leaves", "length_ang": 1.813, "bond_order": 0.47, "charge": -0.73, "hydrogen_bonds_accepted": 0}, {"atoms": "Si2–F1", "group": "F", "length_ang": 1.615, "bond_order": 0.62, "charge": -0.58, "hydrogen_bonds_accepted": 0, "angle_from_the_leaving_atom": 88}, {"atoms": "Si2–F3", "group": "F", "length_ang": 1.669, "bond_order": 0.55, "charge": -0.6, "hydrogen_bonds_accepted": 1, "angle_from_the_leaving_atom": 178}, {"atoms": "Si2–F4", "group": "F", "length_ang": 1.617, "bond_order": 0.62, "charge": -0.59, "hydrogen_bonds_accepted": 0, "angle_from_the_leaving_atom": 90}, {"atoms": "Si2–O9", "group": "O(P)", "length_ang": 1.675, "bond_order": 0.61, "charge": -0.96, "hydrogen_bonds_accepted": 0, "angle_from_the_leaving_atom": 86}]}, {"point": "saddle 3", "what": "Between the two ends of its descents, Si2–O5 breaks and H20 moves from O9 to O13.", "unstable_mode_per_cm": "98i", "that_mode_mostly_changes": ["Si2–O5"], "free_energy_at_25_C_kJ_per_mol": {"ωB97M-V": 64.0, "PBE0-D3(BJ)": 60.0, "r²SCAN-D4": 56.1, "LC-ωPBE-D3(BJ)": 67.8, "ωB97M-V in C-PCM": 85.7}, "energy_without_thermal_terms_by_ωB97M-V_kJ_per_mol": -30.0, "centre": "Si2", "centre's_charge": 2.1, "centre's_neighbours": [{"atoms": "Si2–O5", "group": "OH₂, which leaves", "length_ang": 2.394, "bond_order": 0.18, "charge": -0.7, "hydrogen_bonds_accepted": 1}, {"atoms": "Si2–F1", "group": "F", "length_ang": 1.588, "bond_order": 0.66, "charge": -0.56, "hydrogen_bonds_accepted": 0, "angle_from_the_leaving_atom": 77}, {"atoms": "Si2–F3", "group": "F", "length_ang": 1.61, "bond_order": 0.62, "charge": -0.59, "hydrogen_bonds_accepted": 0, "angle_from_the_leaving_atom": 176}, {"atoms": "Si2–F4", "group": "F", "length_ang": 1.587, "bond_order": 0.66, "charge": -0.56, "hydrogen_bonds_accepted": 0, "angle_from_the_leaving_atom": 79}, {"atoms": "Si2–O10", "group": "O(P)", "length_ang": 1.616, "bond_order": 0.72, "charge": -0.98, "hydrogen_bonds_accepted": 0, "angle_from_the_leaving_atom": 80}], "other_changing_bonds": [{"atoms": "O9–H20", "length_ang": 1.403, "bond_order": 0.26}, {"atoms": "O13–H20", "length_ang": 1.071, "bond_order": 0.57}]}, {"point": "the products' complex", "molecules": "SiH₂PO₄F₃ + H₃O⁺ + 4 H₂O", "free_energy_at_25_C_kJ_per_mol": {"ωB97M-V": 41.6, "PBE0-D3(BJ)": 37.8, "r²SCAN-D4": 35.8, "LC-ωPBE-D3(BJ)": 45.4, "ωB97M-V in C-PCM": 53.2}, "energy_without_thermal_terms_by_ωB97M-V_kJ_per_mol": -37.7, "centre": "Si2", "centre's_charge": 2.15, "centre's_neighbours": [{"atoms": "Si2–O5", "group": "OH₂, which leaves", "length_ang": 2.989, "bond_order": 0.05, "charge": -0.71, "hydrogen_bonds_accepted": 1}, {"atoms": "Si2–F1", "group": "F", "length_ang": 1.586, "bond_order": 0.66, "charge": -0.57, "hydrogen_bonds_accepted": 0}, {"atoms": "Si2–F3", "group": "F", "length_ang": 1.576, "bond_order": 0.67, "charge": -0.56, "hydrogen_bonds_accepted": 0}, {"atoms": "Si2–F4", "group": "F", "length_ang": 1.578, "bond_order": 0.67, "charge": -0.56, "hydrogen_bonds_accepted": 0}, {"atoms": "Si2–O10", "group": "O(P)", "length_ang": 1.598, "bond_order": 0.74, "charge": -0.98, "hydrogen_bonds_accepted": 0}]}], "barrier": {"at_25_C_kJ_per_mol": {"ωB97M-V": 64.0, "PBE0-D3(BJ)": 60.0, "r²SCAN-D4": 56.1, "LC-ωPBE-D3(BJ)": 67.8, "ωB97M-V in C-PCM": 85.7}, "range_over_the_methods_kJ_per_mol": 29.6, "that_range_as_percent_of_ωB97M-V's_barrier": 46, "by_ωB97M-V_it_runs": "from the separate reactants to saddle 3", "its_parts_by_ωB97M-V_kJ_per_mol": {"energy_in_a_vacuum": 58.4, "the_continuum": -88.4, "zero_point_energy": 25.7, "thermal_enthalpy": -9.8, "minus_T_times_entropy": 78.1}, "the_same_rise_by_the_structures'_B3LYP-D4_kJ_per_mol": 38.9}, "rates": [{"celsius": 25, "barrier_by_ωB97M-V_kJ_per_mol": 64.0, "log10_of_the_rate_per_second_with_1_mol_per_L_of_etchant_with_its_parts_together": {"ωB97M-V": 1.6, "PBE0-D3(BJ)": 2.3, "r²SCAN-D4": 3.0, "LC-ωPBE-D3(BJ)": 0.9, "ωB97M-V in C-PCM": -2.2}}, {"celsius": 80, "barrier_by_ωB97M-V_kJ_per_mol": 77.6, "log10_of_the_rate_per_second_with_1_mol_per_L_of_etchant_with_its_parts_together": {"ωB97M-V": 1.4, "PBE0-D3(BJ)": 2.0, "r²SCAN-D4": 2.6, "LC-ωPBE-D3(BJ)": 0.8, "ωB97M-V in C-PCM": -1.8}}, {"celsius": 160, "barrier_by_ωB97M-V_kJ_per_mol": 97.3, "log10_of_the_rate_per_second_with_1_mol_per_L_of_etchant_with_its_parts_together": {"ωB97M-V": 1.2, "PBE0-D3(BJ)": 1.7, "r²SCAN-D4": 2.2, "LC-ωPBE-D3(BJ)": 0.8, "ωB97M-V in C-PCM": -1.4}}], "net_reaction": {"about": "That bond's reaction with the neutral reagent, between separate molecules in the continuum with no explicit water, each at 1 mol/L but for water, which is pure. Against eight measured equilibria, ωB97M-V's net reactions are 28 kJ/mol (109%) too favourable for the four in which HF replaces a borate's OH, and 6 (47%) off on average for the rest.", "smiles": "O=P(O)(O)O + O[Si](F)(F)F >> O + O=P(O)(O)O[Si](F)(F)F", "free_energy_at_25_C_kJ_per_mol": {"ωB97M-V": 24.4, "PBE0-D3(BJ)": 24.0, "r²SCAN-D4": 24.9, "LC-ωPBE-D3(BJ)": 23.0, "CCSD(T)": 22.6, "ωB97M-V in C-PCM": 25.2}, "energy_without_thermal_terms_by_ωB97M-V_kJ_per_mol": 8.3}, "other_saddles_or_held_points": {"about": "These are the structures' own B3LYP-D4 energies, with no thermal terms, above the reactants' complex. None is on the paths above.", "list": [{"between": ["the products' complex", "intermediate 1"], "is_a_saddle": true, "energy_kJ_per_mol": 31.1, "changing_bonds_ang": ["Si–O 2.31"]}, {"between": ["the reactants' complex", "intermediate 2"], "is_a_saddle": true, "energy_kJ_per_mol": 41.2, "changing_bonds_ang": ["Si–O 1.98", "O–H 2.49", "O–H 1.16", "O–H 1.27"]}]}, "starts_in_the_search": 9573, "series": ["Si–OH, with OH or F on the centre, in which what changes is the number of F groups on the centre", "SiF₃–OH with each etchant"], "structures_ang": {"the separate cluster": ["O -0.261 -1.011 -0.725", "Si -0.049 0.326 0.116", "F -0.227 0.130 1.680", "F 1.379 0.985 -0.089", "F -1.134 1.374 -0.359", "H 0.292 -1.803 -0.622"], "the reactants' complex": ["F -0.324 2.531 2.190", "Si 1.038 2.629 1.380", "F 2.009 1.554 2.032", "F 1.670 4.050 1.683", "O 0.857 2.456 -0.189", "O -0.248 -2.108 -1.757", "P 0.527 -0.879 -1.178", "O 1.725 -0.734 -2.144", "O 1.144 -1.258 0.217", "O -0.346 0.348 -1.064", "O 2.990 1.469 -1.904", "O -2.275 -0.146 0.582", "O -0.505 -0.949 2.318", "O -2.694 -2.388 -0.712", "H -1.704 -0.426 1.372", "H -1.166 -2.265 -1.383", "H 2.262 0.148 -2.072", "H 0.550 -1.145 1.015", "H 0.340 1.667 -0.564", "H 3.103 1.934 -2.749", "H 2.379 2.026 -1.381", "H -1.588 0.197 -0.089", "H -2.592 -1.010 0.160", "H -0.215 -0.331 3.011", "H -0.705 -1.782 2.776", "H -2.822 -3.191 -0.179", "H -3.409 -2.395 -1.371"], "saddle 1": ["F -0.046 2.327 1.281", "Si 1.332 2.425 0.474", "F 1.141 2.281 -1.114", "F 1.494 4.041 0.513", "O 2.735 2.049 1.185", "O 0.265 -0.988 -1.682", "P 1.342 -0.841 -0.573", "O 2.741 -0.515 -1.203", "O 1.494 -2.248 0.073", "O 1.026 0.242 0.424", "O -2.899 0.428 0.105", "O -1.203 -0.447 1.721", "O -0.718 -3.021 1.289", "O -1.323 0.997 -2.098", "H -1.950 -0.088 1.062", "H -0.339 -0.187 -1.881", "H 3.046 -1.095 -1.924", "H 0.668 -2.616 0.522", "H 2.923 1.109 1.334", "H -2.396 0.712 -0.697", "H -3.336 1.228 0.440", "H -1.140 -1.445 1.618", "H -0.338 -0.098 1.356", "H -1.352 -3.494 0.723", "H -0.596 -3.583 2.073", "H -1.757 1.004 -2.968", "H -0.812 1.823 -2.051"], "intermediate 1": ["F 0.885 1.170 -2.786", "Si -0.197 1.469 -1.613", "F 0.311 2.461 -0.417", "F -0.818 2.772 -2.462", "O -1.681 0.710 -1.567", "O 1.508 -1.889 0.408", "P 1.376 -0.344 0.408", "O 2.819 0.166 0.253", "O 0.434 0.061 -0.713", "O 0.869 0.185 1.781", "O -1.667 -0.199 2.323", "O -2.327 -1.211 -0.005", "O -0.615 -3.167 -0.415", "O 3.142 2.675 0.315", "H 3.758 2.987 -0.369", "H 0.704 -2.418 0.091", "H 2.979 1.195 0.282", "H -0.813 -3.984 0.073", "H -1.705 -1.989 -0.175", "H -0.106 0.050 2.005", "H -1.810 -0.777 3.093", "H -2.123 -0.859 0.921", "H -2.078 -0.462 -0.660", "H -2.149 0.623 2.519", "H -0.553 -3.427 -1.351", "H -2.414 1.179 -1.995", "H 2.271 3.024 0.053"], "saddle 2": ["F 0.696 -1.589 -0.870", "Si 0.548 -0.589 -2.147", "F 1.126 -0.725 -3.662", "F -0.846 -1.379 -2.603", "O 2.126 0.082 -1.661", "O -0.437 1.698 0.545", "P -1.130 1.556 -0.775", "O -2.500 0.814 -0.668", "O -1.454 2.921 -1.479", "O -0.252 0.860 -1.844", "O 2.215 1.002 0.573", "O -2.395 -1.470 0.672", "O -0.646 -0.269 2.201", "O 1.809 -1.140 2.203", "H 2.545 0.689 -2.292", "H -0.562 0.558 1.611", "H -2.505 -0.060 -0.167", "H -1.958 3.561 -0.945", "H 2.187 0.232 1.200", "H 2.218 0.551 -0.529", "H 1.327 1.432 0.657", "H -2.087 -2.206 0.115", "H -3.224 -1.773 1.079", "H 0.272 -0.700 2.229", "H -1.285 -0.871 1.701", "H 1.980 -1.997 1.779", "H 2.231 -1.188 3.077"], "intermediate 2": ["F 0.021 1.955 -2.972", "Si -0.194 1.512 -1.433", "F 1.031 2.526 -0.929", "F -1.287 2.311 -0.549", "O -1.477 0.368 -2.010", "O 1.446 -1.919 0.260", "P 1.423 -0.387 0.374", "O 2.887 0.041 0.273", "O 0.540 0.157 -0.779", "O 0.853 0.129 1.714", "O -1.687 0.108 2.044", "O -2.432 -1.143 -0.325", "O -0.650 -3.254 -0.320", "O 3.455 2.456 0.461", "H 2.669 2.858 0.042", "H 0.589 -2.442 0.034", "H 3.144 1.062 0.399", "H -0.827 -3.960 0.324", "H -1.871 -1.954 -0.330", "H -0.164 0.109 1.869", "H -1.969 -0.331 2.864", "H -2.260 -0.721 0.550", "H -1.926 -0.306 -1.276", "H -2.040 1.012 2.099", "H -0.560 -3.701 -1.179", "H -2.175 0.731 -2.582", "H 3.460 2.782 1.376"], "saddle 3": ["F 2.734 0.489 -0.086", "Si 2.062 -0.849 -0.614", "F 3.027 -1.934 0.082", "F 2.328 -1.169 -2.145", "O 0.750 0.859 -1.660", "O 0.128 -3.291 1.361", "P -0.101 -1.722 1.302", "O -1.572 -1.508 1.149", "O 0.631 -1.045 2.430", "O 0.591 -1.245 -0.076", "O -0.427 2.157 0.382", "O -1.655 -0.123 -2.557", "O 0.752 1.422 2.546", "O -2.398 0.493 -0.116", "H 1.237 1.357 -2.337", "H 1.027 -3.572 1.608", "H -2.092 -0.345 0.429", "H 0.279 1.771 1.704", "H 0.103 1.833 -0.396", "H 0.692 0.353 2.525", "H -0.552 3.113 0.261", "H -2.112 0.297 -3.304", "H -1.684 -1.078 -2.735", "H -0.056 0.504 -2.108", "H 0.258 1.746 3.321", "H -1.739 1.220 0.122", "H -2.211 0.266 -1.084"], "the products' complex": ["F -1.768 -2.009 2.921", "Si -1.744 -1.375 1.467", "F -2.689 -2.279 0.588", "F -2.348 0.074 1.625", "O -1.915 -0.087 -1.224", "O 2.082 -1.276 1.877", "P 1.153 -0.626 0.824", "O 1.767 -1.076 -0.522", "O 0.912 0.831 1.005", "O -0.244 -1.407 0.918", "O 1.449 -0.901 4.318", "O -0.676 2.046 -0.600", "O 0.739 2.259 -2.800", "O 0.442 -0.485 -2.623", "H -1.241 -0.426 -1.856", "H 1.833 -1.108 2.864", "H 1.251 -0.841 -1.384", "H -0.133 2.239 -1.430", "H 1.366 0.045 4.525", "H 0.569 -1.273 4.495", "H -2.752 -0.049 -1.712", "H -0.025 1.635 0.074", "H -1.290 1.256 -0.858", "H 1.643 2.602 -2.697", "H 0.350 2.766 -3.532", "H 0.602 0.464 -2.845", "H 0.667 -0.999 -3.414"]}, "run_times": ["search by a learned potential (OrbMol-v2) plus a model of solvation (27 atoms): 772 s on 32 vCPUs (AMD EPYC).", "convergence of saddles, with the descents to their ends, by B3LYP-D4 in C-PCM water, in PySCF, 5 runs (27 atoms): 631 to 1,082 s each on 16 vCPUs (AMD EPYC, Intel Xeon).", "relaxation of the lowest candidates by B3LYP-D4 in C-PCM water, in PySCF, 5 runs (27 atoms): 168 to 982 s each on 16 vCPUs (AMD EPYC, Intel Xeon).", "vibrations by B3LYP-D4 in C-PCM water, in PySCF, 8 runs (27 atoms): 585 to 1,051 s each on 32 vCPUs (AMD EPYC, Intel Xeon).", "def2-TZVPD single points in PySCF, in four functionals in SMD water, and in ωB97M-V also in C-PCM and a vacuum, 9 runs (27 atoms): 630 to 1,042 s each on 8 vCPUs (AMD EPYC, Intel Xeon).", "search by a learned potential (OrbMol-v2) plus a model of solvation, 3 runs (3 to 8 atoms): 10 to 161 s each on 4 vCPUs (AMD EPYC).", "relaxation of the lowest candidates by B3LYP-D4 in C-PCM water, in PySCF, 4 runs (3 to 11 atoms): 16 to 437 s each on 4 vCPUs (AMD EPYC).", "vibrations by B3LYP-D4 in C-PCM water, in PySCF, 3 runs (3 to 8 atoms): 7 to 79 s each on 4 vCPUs (AMD EPYC).", "search by a learned potential (OrbMol-v2) plus a model of solvation, 3 runs (11 to 21 atoms): 78 to 1,065 s each on 16 vCPUs (AMD EPYC, Intel Xeon).", "relaxation of the lowest candidates by B3LYP-D4 in C-PCM water, in PySCF, 2 runs (21 atoms): 169 to 338 s each on 8 vCPUs (AMD EPYC).", "vibrations by B3LYP-D4 in C-PCM water, in PySCF, 3 runs (11 to 21 atoms): 85 to 357 s each on 16 vCPUs (AMD EPYC, Intel Xeon).", "def2-TZVPD single points in PySCF, in four functionals in SMD water, and in ωB97M-V also in C-PCM and a vacuum, 6 runs (3 to 21 atoms): 18 to 501 s each on 4 vCPUs (AMD EPYC, Intel Xeon)."]}